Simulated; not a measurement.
{"material": "amorphous SiO₂/largely crystalline HfO₂ with an oxide layer of 75% Al and 25% Sr", "family": "dipole layers between amorphous silica and largely crystalline hafnia", "design": {"dopant": "Al", "codopant": "Sr", "share": 25}, "added_cations_1e14_per_cm2": {"Al": 5.44, "Sr": 1.81}, "method": "Learned potentials made this structure. NEP89 quenched the two films, and PET-MAD relaxed them, and then, with every mass set to 25 u, melted the middle of the stack at 5000 K, held it at 3200 K for 4.5 ps, cooled it to 1400 K in 9 ps and then to 100 K, and relaxed it. r²SCAN at 500 eV (PAW, Γ point, dipole correction) then relaxed it for up to 12 steps, towards 0.12 eV/Å. Atoms tagged 0 stayed where the potentials put them, and those tagged 2 moved as one body. The undoped stacks' and crystalline oxides' values were calculated beforehand in the DFT code, with the same PAW files. A threshold shift is the vacuum step of a blank, which is the same stack with a layer of HfO₂, less this stack's.", "check_against_measurements": "This method missed its check: for six elements, differences between mean shifts were 0.32 V off, where 0.25 was allowed and predicting no change gives 0.44. That supports a large change's direction, and not its size. The other quantities are unchecked. Measured with Al alone, in other stacks: +40 mV for each 10¹⁴/cm² (Suarez-Segovia et al., IEEE Electron Device Letters), and +0.12 V for 0.56 nm of its oxide (Zheng et al., IEEE Transactions on Electron Devices, 2022). Measured with Sr alone, in other stacks: the most negative of five caps of unknown dose (Kirsch et al., Applied Physics Letters, 2008), whose shifts were 0.25 to 0.6 V in size (Sivasubramani et al., VLSI Symposium 2007).", "limits": "There is no silicon channel, gate metal or fixed charge, and the layer was put at the interface by hand. The potentials have no explicit long-range electrostatics. PET-MAD's energies favour large dipoles more than r²SCAN's do, so it probably exaggerates differences between layers. The slab's free faces can set its gap. The melt's height is fixed by an assumed volume for each oxide, which the added thickness mostly repeats.", "note": "This is one small glass. Its step scatters from glass to glass by 0.6 to 1.2 V, depending on the layer, so only the mean of many is a prediction. A state's shares are as the DFT code divides it among the atoms, and another division would give other shares.", "zero_of_the_shifts": "The blank only adds HfO₂ to HfO₂, which should shift nothing, yet its vacuum step lies 0.26 ± 0.05 V from that of the stack with no layer, for an unknown cause. So the zero of these shifts is unsure by about that much, and those from the blank were mostly more negative than the measured ones. This layer's mean shift is negative from the blank and positive from the stack with no layer, so the calculation doesn't show which way it moves a threshold.", "threshold_shift_of_all_cells_V": {"mean": -0.218, "standard_error": 0.081, "cells": 128, "mean_from_the_stack_with_no_layer": 0.046}, "r2SCAN": {"vacuum_step_hafnia_less_silica_eV": -1.065, "slab_gap_eV": 3.89, "highest_filled_state_shares": {"Si": 0.0, "O": 0.95, "Hf": 0.01, "Sr": 0.01, "Al": 0.02}, "lowest_empty_state_shares": {"Si": 0.0, "O": 0.39, "Hf": 0.61, "Sr": 0.0, "Al": 0.0}, "threshold_shift_V": -1.337, "largest_force_left_eV_per_angstrom": 0.104, "dopants": {"Al": {"effective_coordination_number": 4.48, "oxygen_bond_angstrom": 1.825, "share_of_its_oxygens_on_Si": 0.5, "share_of_its_oxygens_on_Hf": 0.5}, "Sr": {"effective_coordination_number": 4.25, "oxygen_bond_angstrom": 2.531, "share_of_its_oxygens_on_Si": 0.7, "share_of_its_oxygens_on_Hf": 0.3}}, "Si_O_Si_bridges": 41, "oxygens_on_one_Si": 14, "O_O_bonds": 0}, "structure_from_the_learned_potentials": {"cell_angstrom": [10.5, 10.5, 28.0], "elements": "Si O O O O O Si Si Si O O Si O O O O Si O Si O O Si Si O O O Si O O Si O O Si Si O Si O Si O O Si Si Si O O O O O Si O O O O O O O O O Si O O O Si O Si O Si O O O Si O Hf Hf Hf O O O O O O O O O O O O Hf Hf Hf O O Hf Hf Hf O Hf Hf O Hf Hf O O O O O Hf O O O Hf Hf O Hf O O O Hf O Hf O O O O O O O O Hf O O O O O O Hf Hf Hf O Hf O O O O O O O Sr Al O O Al O Al O O Al Al Al O O Sr O", "tags": "1110001011101001010110000001010001111000110010010101001010110110100101012222112221122111111211222121212111221111211122122111122222122121222111221111111111111111111", "positions_angstrom": [[9.182, 4.813, 11.322], [8.505, 5.269, 9.891], [3.818, 7.598, 9.895], [1.648, 9.165, 5.558], [3.771, 7.743, 5.18], [7.476, 1.032, 5.821], [9.388, 2.882, 13.483], [8.667, 5.42, 8.234], [2.359, 7.165, 13.874], [7.044, 4.066, 16.718], [5.033, 2.74, 11.973], [5.131, 8.196, 5.967], [8.878, 6.013, 12.43], [7.151, 5.95, 8.114], [3.136, 3.356, 7.124], [3.295, 7.349, 12.493], [9.757, 3.975, 6.212], [2.039, 5.66, 14.509], [4.71, 3.02, 7.096], [3.09, 0.976, 12.707], [2.127, 4.327, 9.242], [0.182, 9.459, 6.174], [2.316, 7.725, 5.877], [6.136, 0.165, 7.844], [9.752, 8.157, 5.837], [8.655, 4.036, 7.401], [6.038, 0.501, 6.284], [1.925, 9.145, 10.993], [9.465, 2.635, 5.407], [1.659, 4.895, 10.681], [4.958, 1.707, 6.158], [1.26, 6.576, 5.457], [10.224, 6.617, 6.022], [2.624, 7.701, 11.045], [8.449, 3.758, 14.515], [4.409, 1.217, 11.815], [8.262, 0.081, 11.94], [5.891, 5.716, 7.126], [1.317, 1.88, 8.425], [0.708, 3.971, 6.929], [5.567, 1.189, 9.138], [5.432, 3.821, 13.13], [0.189, 0.71, 8.584], [9.818, 6.382, 7.593], [8.888, 9.011, 13.96], [0.458, 9.828, 7.75], [9.933, 0.17, 5.458], [4.3, 0.883, 10.178], [9.016, 1.282, 6.175], [9.92, 8.406, 11.52], [6.062, 6.858, 5.952], [0.042, 0.249, 10.114], [9.345, 1.273, 7.795], [4.539, 5.926, 8.017], [1.642, 6.514, 10.595], [2.402, 7.455, 7.487], [5.602, 0.186, 12.374], [9.585, 5.311, 5.284], [0.387, 9.647, 11.28], [2.422, 4.323, 11.93], [4.741, 8.423, 7.538], [6.615, 8.777, 10.84], [9.155, 10.425, 13.261], [5.104, 2.772, 8.64], [6.838, 10.272, 11.278], [5.697, 9.625, 5.461], [1.774, 3.389, 7.994], [8.814, 3.396, 12.032], [5.662, 4.224, 6.526], [4.107, 4.45, 13.816], [3.788, 7.325, 8.294], [6.813, 0.972, 10.133], [4.578, 4.533, 22.38], [8.078, 9.786, 22.398], [6.328, 1.869, 21.283], [8.078, 0.754, 21.006], [4.58, 7.254, 17.206], [8.854, 1.4, 13.941], [6.33, 8.491, 22.767], [4.579, 3.28, 20.795], [8.082, 8.535, 20.813], [0.949, 7.777, 13.523], [8.09, 6.964, 17.308], [6.326, 5.681, 22.812], [6.325, 0.435, 22.819], [0.51, 2.97, 13.623], [6.391, 2.005, 18.958], [2.773, 6.203, 16.566], [4.435, 8.547, 18.707], [6.251, 5.958, 16.951], [7.794, 10.19, 17.873], [4.578, 0.753, 20.998], [9.949, 6.111, 16.749], [0.967, 3.638, 18.561], [4.578, 9.788, 22.395], [1.078, 0.754, 20.999], [1.078, 4.535, 22.385], [7.937, 3.458, 18.547], [4.58, 8.533, 20.811], [3.05, 0.931, 17.467], [8.077, 4.533, 22.383], [0.229, 0.501, 15.557], [2.828, 0.437, 22.816], [8.497, 2.215, 16.923], [2.998, 0.277, 15.54], [2.824, 7.313, 19.176], [2.83, 7.123, 21.292], [9.825, 3.241, 22.758], [9.76, 2.177, 19.142], [9.372, 6.306, 14.841], [4.461, 3.638, 18.692], [1.095, 8.405, 18.729], [9.831, 8.494, 22.768], [8.228, 8.456, 18.698], [6.636, 6.205, 15.065], [10.132, 9.714, 18.426], [8.079, 6.009, 21.0], [9.827, 1.872, 21.287], [4.372, 2.431, 17.003], [9.83, 7.124, 21.293], [2.83, 5.682, 22.813], [4.94, 10.27, 17.739], [9.892, 7.272, 19.191], [2.594, 9.738, 18.452], [3.067, 2.048, 19.215], [2.829, 3.242, 22.751], [1.074, 3.281, 20.801], [9.829, 0.437, 22.82], [2.828, 1.87, 21.281], [8.078, 3.282, 20.798], [1.206, 1.965, 17.448], [9.828, 5.682, 22.813], [1.08, 6.006, 20.999], [1.0, 7.412, 16.951], [1.079, 8.532, 20.811], [9.911, 0.887, 17.336], [1.078, 9.788, 22.394], [6.329, 7.124, 21.291], [6.327, 3.239, 22.752], [1.683, 1.111, 14.292], [6.326, 7.784, 19.142], [1.132, 4.874, 16.847], [4.58, 6.006, 20.994], [2.828, 8.494, 22.765], [3.2, 7.71, 15.133], [4.332, 4.856, 16.535], [2.654, 2.831, 14.882], [5.079, 9.739, 14.863], [7.302, 2.633, 15.585], [6.538, 4.912, 12.692], [9.599, 4.644, 18.248], [6.426, 0.757, 17.608], [0.274, 0.059, 12.725], [9.746, 7.599, 13.194], [5.844, 3.022, 14.526], [2.762, 4.626, 18.749], [4.284, 3.404, 15.458], [2.276, 4.097, 13.654], [7.876, 5.468, 14.054], [6.486, 1.045, 15.889], [6.185, 4.772, 18.851], [6.275, 6.576, 10.754], [0.136, 4.491, 10.796]]}, "structure_after_r2SCAN": {"cell_angstrom": [10.5, 10.5, 28.0], "elements": "Si O O O O O Si Si Si O O Si O O O O Si O Si O O Si Si O O O Si O O Si O O Si Si O Si O Si O O Si Si Si O O O O O Si O O O O O O O O O Si O O O Si O Si O Si O O O Si O Hf Hf Hf O O O O O O O O O O O O Hf Hf Hf O O Hf Hf Hf O Hf Hf O Hf Hf O O O O O Hf O O O Hf Hf O Hf O O O Hf O Hf O O O O O O O O Hf O O O O O O Hf Hf Hf O Hf O O O O O O O Sr Al O O Al O Al O O Al Al Al O O Sr O", "tags": "1110001011101001010110000001010001111000110010010101001010110110100101012222112221122111111211222121212111221111211122122111122222122121222111221111111111111111111", "positions_angstrom": [[9.29, 4.834, 11.222], [8.505, 5.27, 9.858], [3.878, 7.658, 9.872], [1.648, 9.165, 5.558], [3.771, 7.743, 5.18], [7.476, 1.032, 5.821], [9.639, 3.002, 13.356], [8.667, 5.42, 8.234], [2.601, 7.302, 13.876], [7.295, 4.087, 16.408], [5.136, 2.766, 11.753], [5.131, 8.196, 5.967], [9.1, 6.031, 12.314], [7.151, 5.95, 8.114], [3.136, 3.356, 7.124], [3.456, 7.475, 12.44], [9.757, 3.975, 6.212], [2.296, 5.765, 14.386], [4.71, 3.02, 7.096], [3.13, 1.055, 12.492], [2.211, 4.399, 9.16], [0.182, 9.459, 6.174], [2.316, 7.725, 5.877], [6.136, 0.165, 7.844], [9.752, 8.157, 5.837], [8.655, 4.036, 7.401], [6.038, 0.501, 6.284], [1.984, 9.224, 10.952], [9.465, 2.635, 5.407], [1.738, 4.975, 10.59], [4.958, 1.707, 6.158], [1.26, 6.576, 5.457], [10.224, 6.617, 6.022], [2.706, 7.789, 11.032], [8.75, 3.95, 14.343], [4.488, 1.25, 11.678], [8.304, 0.178, 12.061], [5.891, 5.716, 7.126], [1.317, 1.88, 8.425], [0.708, 3.971, 6.929], [5.64, 1.204, 9.107], [5.67, 3.852, 12.852], [0.189, 0.71, 8.584], [9.818, 6.382, 7.593], [9.075, 9.169, 14.063], [0.458, 9.828, 7.75], [9.933, 0.17, 5.458], [4.376, 0.81, 10.084], [9.016, 1.282, 6.175], [10.032, 8.473, 11.641], [6.062, 6.858, 5.952], [0.018, 0.246, 10.1], [9.345, 1.273, 7.795], [4.539, 5.926, 8.017], [1.72, 6.597, 10.597], [2.402, 7.455, 7.487], [5.659, 0.246, 12.303], [9.585, 5.311, 5.284], [0.457, 9.715, 11.291], [2.526, 4.377, 11.804], [4.741, 8.423, 7.538], [6.772, 8.888, 10.794], [9.298, 10.568, 13.328], [5.104, 2.772, 8.64], [6.952, 10.375, 11.266], [5.697, 9.625, 5.461], [1.774, 3.389, 7.994], [9.041, 3.366, 11.885], [5.662, 4.224, 6.526], [4.394, 4.538, 13.58], [3.788, 7.325, 8.294], [6.905, 1.061, 10.105], [4.922, 4.618, 22.037], [8.423, 9.87, 22.055], [6.672, 1.954, 20.94], [8.422, 0.838, 20.663], [5.0, 7.272, 16.988], [8.988, 1.599, 13.925], [6.674, 8.576, 22.424], [4.924, 3.365, 20.452], [8.426, 8.62, 20.47], [1.216, 8.023, 13.603], [8.389, 7.019, 17.029], [6.67, 5.765, 22.47], [6.669, 0.519, 22.476], [0.743, 3.048, 13.521], [6.692, 2.069, 18.649], [3.107, 6.214, 16.575], [4.793, 8.628, 18.395], [6.592, 6.007, 16.637], [8.129, 10.285, 17.563], [4.922, 0.838, 20.655], [10.277, 6.176, 16.578], [1.334, 3.618, 18.248], [4.922, 9.872, 22.052], [1.422, 0.839, 20.656], [1.422, 4.619, 22.042], [8.246, 3.544, 18.229], [4.925, 8.617, 20.468], [3.372, 0.998, 17.167], [8.421, 4.618, 22.04], [0.393, 0.5, 15.285], [3.172, 0.522, 22.473], [8.769, 2.277, 16.652], [3.242, 0.327, 15.288], [3.147, 7.363, 18.771], [3.174, 7.208, 20.949], [10.169, 3.326, 22.416], [10.142, 2.229, 18.817], [9.65, 6.476, 14.664], [4.838, 3.716, 18.346], [1.428, 8.523, 18.399], [10.175, 8.578, 22.426], [8.559, 8.538, 18.371], [6.895, 6.349, 14.746], [10.436, 9.789, 18.175], [8.423, 6.093, 20.657], [10.172, 1.956, 20.944], [4.732, 2.458, 16.707], [10.174, 7.209, 20.95], [3.174, 5.766, 22.47], [5.275, 10.322, 17.405], [10.235, 7.327, 18.825], [2.948, 9.838, 18.208], [3.3, 2.224, 18.865], [3.174, 3.326, 22.408], [1.418, 3.366, 20.458], [10.174, 0.521, 22.477], [3.172, 1.955, 20.938], [8.422, 3.366, 20.455], [1.516, 1.984, 17.066], [10.172, 5.766, 22.47], [1.424, 6.091, 20.656], [1.322, 7.458, 16.685], [1.423, 8.616, 20.468], [10.16, 0.932, 17.067], [1.422, 9.873, 22.051], [6.673, 7.208, 20.948], [6.671, 3.324, 22.409], [1.892, 1.225, 14.119], [6.677, 7.906, 18.855], [1.423, 4.899, 16.624], [4.924, 6.091, 20.652], [3.172, 8.578, 22.422], [3.537, 7.777, 15.088], [4.684, 4.893, 16.273], [2.963, 2.913, 14.677], [5.358, 9.694, 14.68], [7.621, 2.633, 15.252], [6.781, 4.916, 12.39], [9.91, 4.681, 18.002], [6.746, 0.834, 17.283], [0.36, 0.217, 12.657], [9.999, 7.767, 13.346], [6.14, 3.05, 14.218], [3.147, 4.765, 18.36], [4.616, 3.462, 15.186], [2.561, 4.231, 13.524], [8.155, 5.582, 13.829], [6.789, 1.065, 15.567], [6.546, 4.855, 18.57], [6.376, 6.69, 10.686], [0.21, 4.572, 10.578]]}, "run_times": ["melt and quench of 2 cells with the learned potential PET-MAD, 64 runs (163 atoms): 3,071 to 5,896 s each on 4 vCPUs (AMD EPYC, Intel Xeon).", "r²SCAN relaxation, 128 runs (163 atoms): 116 to 960 s each on 16 vCPUs (AMD EPYC, Intel Xeon).", "HSE06 single point, 4 runs (163 atoms): 497 to 855 s each on 16 vCPUs (AMD EPYC, Intel Xeon)."]}